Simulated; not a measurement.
{"formula": "La2YSe3", "space_group": "Fddd", "property": "plasma frequency and Fermi velocity", "method": {"name": "r²SCAN+rVV10", "program": "The DFT code and BoltzTraP2 26.3.1", "known_error": "In our tests on 28 metals, its plasma frequencies missed the measured ones by 13% in the median and were mostly too high, most of all in the magnets Fe and FeSn, at 1.7 and 2.6 times the measured."}, "notes": ["BoltzTraP2 interpolated the bands from 8190 irreducible k-points. The sums over the Fermi surface are at 300 K, without spin–orbit coupling. The plasma frequency is Drude's, unscreened. All electrons are taken to have one mean free path λ, which isn't calculated. Correlations that make electrons heavier are left out."], "caution": "Some of these results are doubtful; see the notes after them.", "values": {"plasma_frequency_eV": 4.46, "rms_fermi_velocity_1e5_m_per_s": 5.82, "resistivity_times_mean_free_path_1e-16_ohm_m2": 15.7, "lowest_plasma_frequency_eV": 4.43, "highest_plasma_frequency_eV": 4.5, "resistivity_times_mean_free_path_along_best_axis_1e-16_ohm_m2": 15.1, "resistivity_times_mean_free_path_along_worst_axis_1e-16_ohm_m2": 16.0}, "structure": {"origin_choice": 2, "cell": {"a": 8.446, "b": 11.936, "c": 25.278}, "sites": [["La", "16g", 0.125, 0.125, 0.0445], ["La", "16g", 0.125, 0.125, 0.3733], ["Y", "16g", 0.125, 0.125, 0.542], ["Se", "16e", 0.3922, 0.125, 0.125], ["Se", "32h", 0.1176, 0.3681, 0.7114]], "relaxed_in": "r²SCAN+rVV10", "starting_structure": "a calculated one from the Alexandria database"}, "ground_state": {"method": "r²SCAN+rVV10", "program": "dft", "energy_above_hull_meV_per_atom": 6, "magnetic_order": "none"}, "notes_on_the_results": {"notes": ["The plasma frequency is 4.50 eV along b, 4.46 along c and 4.43 along a, with a root mean square of 4.46. On their own k-mesh, these sums have 0.60 states per eV and atom at the Fermi level.", "The resistivity times λ is 15.1 × 10⁻¹⁶ Ω m² along b, 15.9 along a and 16.0 along c, with a harmonic mean of 15.7.", "These figures aren't quite converged: between the two densest k-meshes that were used, the lowest, the middle and the highest plasma frequency differ by 0.19, 0.10 and 0.15 eV, and their root mean square by 3%."]}, "run_times": {"this_property": ["r²SCAN+rVV10 single point with band energies, 25 runs (24 atoms, 96 k-points): from 29 s (bands at 30 k-points) to 16 min (bands at 910 k-points) on 16 vCPUs, summing to 2.4 h.", "BoltzTraP2, band interpolation and Boltzmann transport, 6 runs (24 atoms, 12 bands): from 4 s (30 irreducible k-points) to 58 s (3,007 irreducible k-points) on 4 vCPUs (AMD EPYC), summing to 91 s.", "BoltzTraP2, band interpolation and Boltzmann transport (24 atoms, 12 bands, 8,190 irreducible k-points): 4.5 min on 32 vCPUs (AMD EPYC).", "Together these used 41 vCPU-hours."]}}